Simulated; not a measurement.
{"formula": "Mg3Al8", "space_group": "C2/m", "property": "plasma frequency and Fermi velocity", "method": {"name": "r²SCAN", "program": "The DFT code and BoltzTraP2 26.3.1", "known_error": "In our tests on 28 metals, its plasma frequencies missed the measured ones by 13% in the median and were mostly too high, most of all in the magnets Fe and FeSn, at 1.7 and 2.6 times the measured."}, "notes": ["BoltzTraP2 interpolated the bands from 13455 irreducible k-points. The sums over the Fermi surface are at 300 K, without spin–orbit coupling. The plasma frequency is Drude's, unscreened. All electrons are taken to have one mean free path λ, which isn't calculated. Correlations that make electrons heavier are left out."], "structure": {"cell": {"a": 9.272, "b": 4.102, "c": 10.466, "beta": 104.72}, "sites": [["Mg", "2a", 0, 0, 0], ["Mg", "4i", 0.0905, 0, 0.6402], ["Al", "4i", 0.1825, 0, 0.2731], ["Al", "4i", 0.2734, 0, 0.9114], ["Al", "4i", 0.3603, 0, 0.5465], ["Al", "4i", 0.4555, 0, 0.1809]], "relaxed_in": "r²SCAN", "starting_structure": "a calculated one from the Alexandria database"}, "values": {"plasma_frequency_eV": 8.93, "rms_fermi_velocity_1e5_m_per_s": 11.9, "resistivity_times_mean_free_path_1e-16_ohm_m2": 7.7, "lowest_plasma_frequency_eV": 8.62, "highest_plasma_frequency_eV": 9.15, "resistivity_times_mean_free_path_along_best_axis_1e-16_ohm_m2": 7.42, "resistivity_times_mean_free_path_along_worst_axis_1e-16_ohm_m2": 8.23}, "ground_state": {"method": "r²SCAN", "program": "dft", "energy_above_hull_meV_per_atom": 35, "magnetic_order": "none"}, "notes_on_the_results": {"notes": ["The plasma frequency is 9.15 eV at 14° from the normal to the bc plane, 9.00 along b and 8.62 at 14° from c, with a root mean square of 8.93. On their own k-mesh, these sums have 0.38 states per eV and atom at the Fermi level.", "The resistivity times λ is 7.42 × 10⁻¹⁶ Ω m² at 17° from the normal to the bc plane, 7.49 along b and 8.23 at 17° from c, with a harmonic mean of 7.70."]}, "run_times": {"this_property": ["r²SCAN single point with band energies, 18 runs (11 atoms, 288 k-points): from 8 s (bands at 128 k-points) to 26 s (bands at 2,134 k-points) on 16 vCPUs (AMD EPYC), summing to 4.9 min.", "BoltzTraP2, band interpolation and Boltzmann transport, 4 runs (11 atoms, 8 bands): from 15 s (128 irreducible k-points) to 55 s (2,240 irreducible k-points) on 4 vCPUs, summing to 1.7 min.", "BoltzTraP2, band interpolation and Boltzmann transport, 2 runs (11 atoms, 8 bands): 1.9 min (6,401 irreducible k-points) and 10 min (13,455 irreducible k-points) on 32 vCPUs.", "Together these used 7.8 vCPU-hours."]}}